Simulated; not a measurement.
{"material": "amorphous Sn₅₁Ga₄₉ oxide", "nominal_atomic_percent": {"Ga": 17.79, "O": 63.7, "Sn": 18.51}, "how_its_cells_were_made": "The learned potential PET-MAD-S 1.6 cooled 6 melts of about 101 atoms (starting temperature 3200 to 3600 K) at 70 to 230 K/ps, with its pressure corrected to DFT's, to 45% of their starting temperature, and then to 300 K in a few ps. VASP, in r²SCAN+rVV10 without spin, then relaxed each glass's atoms and volume at 0 K. Springs kept the hot anions from pairing. So fast a quench leaves more disorder than a real glass has, and the composition may really crystallise or unmix.", "cell": "Number 4 of 6. One cell's values scatter about the glass's.", "atoms_in_the_cell": {"Ga": 18, "O": 65, "Sn": 19}, "structure": {"method": "A learned potential's quench, last relaxed in r²SCAN+rVV10 by our DFT code.", "cubic_cell_side_angstrom": 10.767, "positions_angstrom": {"Ga": [[0.38, 6.43, 4.29], [6.03, 6.37, 3.45], [7.34, 9.14, 9.33], [7.2, 9.94, 6.38], [4.91, 0.93, 6.4], [3.97, 3.84, 3.31], [10.13, 3.2, 3.2], [1.11, 9.31, 5.82], [4.52, 2.66, 8.65], [3.49, 1.03, 1.43], [9.96, 0.75, 4.92], [8.62, 5.9, 2.06], [3.6, 7.24, 5.33], [2.55, 0.58, 9.23], [4.61, 5.72, 9.03], [9.85, 8.21, 0.02], [4.99, 9.71, 0.18], [3.27, 3.99, 0.44]], "O": [[4.65, 7.57, 3.77], [5.23, 9.93, 6.85], [2.83, 2.69, 9.87], [9.94, 6.22, 0.8], [8.45, 4.3, 2.98], [1.94, 9.45, 3.37], [8.68, 1.61, 10.32], [7.45, 0.08, 8.23], [9.23, 9.66, 9.64], [4.81, 4.88, 10.68], [9.68, 7.06, 3.38], [8.25, 3.93, 8.6], [4.88, 7.09, 6.62], [0.33, 4.86, 3.4], [3.76, 8.49, 0.85], [9.26, 1.84, 7.53], [1.95, 5.12, 10.37], [9.06, 10.4, 6.16], [10.16, 9.96, 3.85], [6.31, 5.92, 8.39], [6.94, 1.89, 1.81], [0.79, 9.22, 0.47], [10.65, 3.43, 1.35], [6.67, 5.55, 5.05], [2.65, 9.48, 8.99], [0.29, 9.17, 7.57], [5.89, 2.33, 7.35], [9.97, 0.96, 1.63], [0.54, 1.99, 4.06], [7.3, 7.18, 2.44], [0.67, 0.78, 9.3], [3.79, 4.34, 8.06], [0.89, 0.37, 5.94], [8.83, 6.28, 7.64], [9.22, 9.19, 1.53], [3.31, 7.01, 8.92], [2.28, 6.71, 4.14], [9.11, 4.28, 5.76], [3.03, 3.76, 4.82], [2.61, 4.45, 2.07], [4.67, 10.71, 2.33], [0.21, 7.58, 5.69], [1.17, 2.95, 6.99], [0.61, 5.36, 7.49], [6.78, 10.08, 0.16], [5.38, 4.89, 2.57], [0.03, 3.52, 9.35], [3.5, 1.31, 7.79], [3.95, 0.42, 10.51], [8.8, 2.05, 4.17], [1.69, 1.02, 1.37], [5.94, 2.6, 9.94], [6.51, 0.59, 5.34], [7.45, 10.37, 2.94], [5.82, 2.86, 4.13], [7.36, 8.34, 5.08], [4.31, 2.71, 1.67], [8.11, 7.52, 10.2], [5.43, 8.7, 9.41], [1.79, 7.01, 1.39], [7.47, 8.48, 7.57], [2.77, 8.59, 6.25], [3.74, 1.05, 4.97], [7.59, 4.89, 0.55], [0.35, 7.32, 9.56]], "Sn": [[0.85, 5.23, 1.39], [6.0, 0.93, 3.46], [9.85, 10.71, 8.05], [0.52, 10.26, 2.16], [3.01, 7.98, 2.63], [6.15, 3.59, 0.99], [8.15, 0.31, 1.13], [6.99, 6.85, 6.58], [7.96, 5.69, 9.51], [7.46, 2.03, 8.67], [10.59, 7.21, 7.64], [2.13, 7.98, 10.32], [4.13, 8.67, 7.87], [2.08, 2.08, 5.39], [7.57, 3.65, 4.67], [8.5, 8.68, 3.42], [10.67, 2.01, 10.73], [1.84, 4.11, 8.59], [9.97, 3.72, 7.42]]}}, "density": {"method": "The volume that VASP's r²SCAN+rVV10 gave after the learned potential's quench.", "known_error": "It was 4% from the measured density (root mean square) in 45 oxide glasses and dense films.", "g_per_cm3": 6.05}, "thermal_conductivity": {"method": "Calculated by the harmonic theory of Allen and Feldman, in r²SCAN+rVV10 without spin, by our plane-wave PAW DFT code. That relaxed the cell's atoms again at its volume, to 0.003 eV/Å, and found its force constants by perturbation theory, at 500 eV and Γ. They were interpolated to 4×4×4 wavevectors, with the long-ranged forces of the Born charges. A mode's diffusivity sums its couplings to the others by the heat flux, and we gave that sum's delta function a Gaussian's standard deviation of 1.1 meV, which is four spacings of the lower half of the modes. The modes have Bose–Einstein statistics, and the structure is frozen at every temperature. Anharmonicity, the long free paths of sound waves, any electrons' heat and a film's interfaces are left out.", "known_error": "It usually reads low, and it failed its check on films. For about 55 bulk oxide glasses at room temperature, it gave a median 0.8 of the measured value, and 0.65 to 1.1 for eight in ten. About a quarter of those were measured as diffusivities, which we multiplied by our own heat capacities. For 19 oxide and nitride films the median was 0.8 too, but that range was 0.5 to 1.6, and it predicted the changes between one laboratory's films no better than assuming none. In–Zn and In–Ga–Zn oxides read 0.45 to 0.75, and no oxide of Hf or Zr could be checked. Other temperatures are nearly unchecked, and the cold values can be much lower still, as Si₃N₄'s was at 100 K.", "at_300_k_w_per_m_k": 0.841, "along_x_y_and_z_at_300_k_w_per_m_k": [0.856, 0.82, 0.849], "by_temperature_w_per_m_k": {"100 K": 0.437, "150 K": 0.594, "200 K": 0.706, "250 K": 0.785, "300 K": 0.841, "400 K": 0.912, "500 K": 0.952, "600 K": 0.975}}, "dielectric_response": {"method": "Perturbation theory in r²SCAN+rVV10 by our DFT code, on a shifted 2×2×2 mesh, with the ions' part from the harmonic modes at Γ. One soft mode can dominate that part in a cell.", "known_error": "These weren't themselves checked against measurements. In 356 oxide cells both constants were a median 2% above those of a method in VASP, whose static constant erred by about 25% against measured oxides. That one was 1.6 to 1.8 times too high for five of nine films with much La or Zr, and only 0.4 to 0.6 of the four highest measured constants, those of Nb₂O₅, SrTa₂O₆, LaLuO₃ and a bismuth borate.", "electronic_dielectric_constant": 4.03, "static_dielectric_constant": 13.9, "mean_born_charges_e": {"Ga": 3.06, "O": -2.04, "Sn": 4.09}}, "notes_on_the_results": {"remarks": ["1 of the 6 melts showed Bragg peaks at first, and ended amorphous only when cooled again, faster."]}, "run_times": ["r²SCAN+rVV10 relaxation, perturbation theory with a field and Allen–Feldman sums in our DFT code (102 atoms): 670 s on 16 vCPUs (AMD EPYC)."]}